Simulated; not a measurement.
{"formula": "K3LuSi3O9", "space_group": "Pmn2_1", "property": "effective masses", "method": {"name": "r²SCAN without spin–orbit coupling or phonons, as the bare bands' conductivity masses, averaged over each edge's carriers at 300 K", "program": "The DFT code and BoltzTraP2 26.3.1", "known_error": "We have no test on bands as narrow as its holes', whose masses depend strongly on the functional, and whose real carriers often hop as small polarons, while in our tests the electrons' masses of 12 semiconductors were 8% off HSE06's."}, "notes": ["A carrier's mass is the harmonic mean over directions.", "The distance to the next band is the least at one k-point, among the states within 0.1 eV of the edge.", "A density-of-states mass gives the effective density of states at 300 K, and can lie under the conductivity mass where a band isn't parabolic.", "r²SCAN puts lutetium's filled 4f level too high, so it may form the valence top here or mix into it, where a real crystal's doesn't.", "Coordinates of k are in the reciprocal axes of the conventional cell.", "The remaining notes are on the crystal's structure and ground state.", "The gap in r²SCAN is typically 20 to 30% too narrow, by our tests."], "caution": "Some of these results are doubtful; see the notes after them.", "structure": {"cell": {"a": 13.76, "b": 5.778, "c": 12.78}, "sites": [["K", "2a", 0, 0.1629, -0.0444], ["K", "2a", 0, 0.175, 0.2113], ["K", "2a", 0, 0.7452, 0.7491], ["K", "2a", 0, 0.8414, 0.5], ["K", "4b", 0.214, 0.6573, 0.2734], ["Lu", "4b", 0.2375, 0.1607, 0.1099], ["Si", "4b", 0.1105, 0.664, 0.0181], ["Si", "4b", 0.1155, 0.3267, 0.5896], ["Si", "4b", 0.2168, 0.1609, 0.3966], ["O", "2a", 0, 0.3872, 0.6012], ["O", "2a", 0, 0.6763, -0.0371], ["O", "4b", 0.1252, 0.8819, 0.0942], ["O", "4b", 0.122, 0.4145, 0.0714], ["O", "4b", 0.1666, 0.5512, 0.6376], ["O", "4b", 0.1407, 0.0851, 0.6456], ["O", "4b", 0.1318, 0.3079, 0.4612], ["O", "4b", 0.1802, 0.6934, 0.913], ["O", "4b", 0.1884, 0.1664, 0.2753], ["O", "4b", 0.2231, 0.9059, 0.4458]], "relaxed_in": "r²SCAN", "starting_structure": "a measured one from the Crystallography Open Database"}, "values": {"electron_mass_mₑ": 0.62, "electron_masses_by_direction_mₑ": {"along a": 0.61, "along c": 0.62, "along b": 0.64}, "electron_density_of_states_mass_mₑ": 0.61, "effective_density_of_conduction_states_at_300_K_per_cm3": 1.2e+19, "conduction_bottom_at": "Γ", "distance_to_the_next_conduction_band_eV": 0.44, "hole_mass_mₑ": 13, "hole_masses_by_direction_mₑ": {"along b": 6.8, "along c": 17, "along a": 41}, "hole_density_of_states_mass_mₑ": 10, "effective_density_of_valence_states_at_300_K_per_cm3": 8.1e+20, "valence_top_at": "zone-boundary point k = (0, 0.5, 0)", "distance_to_the_next_valence_band_eV": 0.0}, "ground_state": {"method": "r²SCAN", "program": "dft", "energy_above_hull_meV_per_atom": 2, "magnetic_order": "none"}, "notes_on_the_results": {"notes": ["HSE06 puts the valence top at Γ, so the holes' masses may differ from these.", "The remaining notes are on the crystal's structure and ground state.", "The crystal's relaxation moved far from the starting structure."]}, "run_times": {"this_property": ["r²SCAN single point with band energies, 6 runs (64 atoms, 8 k-points): from 36 s (bands at 20 k-points) to 8.4 min (bands at 320 k-points) on 16 vCPUs (AMD EPYC), summing to 24 min.", "BoltzTraP2, band interpolation and Boltzmann transport (64 atoms, 24 bands, 354 irreducible k-points): 12 s on 4 vCPUs (AMD EPYC).", "Together these used 6.4 vCPU-hours."]}}